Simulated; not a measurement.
{"formula": "Sr2RuSbO6", "space_group": "P2_1/c", "property": "band gap", "method": {"name": "HSE06, without phonons or spin–orbit coupling", "program": "dft", "known_error": "In our one test on a magnet of a 4d or 5d metal HSE06's gap was about 2 eV wider than the measured one, and in 44 magnetic insulators of 3d metals it missed by 0.7 eV on average."}, "notes": ["Whether the gap is direct is judged in the zone of the magnetic cell, which is twice as large as the crystal's primitive cell and folds its bands.", "Spin–orbit coupling, which is left out, may change this gap.", "An atomic sphere holds only a third to three quarters of a 4d or 5d ion's spin.", "The remaining notes are on the crystal's structure and ground state.", "The magnetic orders were compared without spin–orbit coupling, which is strong on Ru, and can change which is lowest.", "r²SCAN can choose the wrong magnetic order, or give one to a crystal that really has none."], "caution": "Some of these results are doubtful; see the notes after them.", "values": {"band_gap_eV": 1.96, "gap_type": "indirect", "least_direct_gap_eV": 2.01, "band_gap_with_spin_orbit_eV": null, "sizes_of_the_largest_moments_within_atomic_spheres_μB": {"Ru": 0.65}}, "structure": {"cell": {"a": 5.634, "b": 5.679, "c": 9.719, "beta": 125.18}, "sites": [["Sr", "4e", 0.244, 0.0293, 0.7501], ["Ru", "2a", 0, 0, 0], ["Sb", "2d", 0.5, 0, 0.5], ["O", "4e", 0.1874, 0.205, 0.4664], ["O", "4e", 0.2582, 0.7176, 0.4672], ["O", "4e", 0.3186, 0.015, 0.253]], "relaxed_in": "r²SCAN", "starting_structure": "a calculated one from the Alexandria database"}, "ground_state": {"method": "r²SCAN", "program": "dft", "energy_above_hull_meV_per_atom": 73, "band_gap_eV": 0.58, "band_gap_with_spin_orbit_eV": 0.55, "magnetic_order": "antiferromagnetic"}, "notes_on_the_results": {"notes": ["HSE06 can hold up moments and open a false gap in a compound of a 4d or 5d metal that is really a metal, as many ruthenates and molybdates are.", "HSE06 with spin–orbit coupling isn't set up here for magnets. The change that the coupling makes in r²SCAN would leave a gap of 1.93 eV, but what it does to this partly filled shell there needn't hold in HSE06."]}, "run_times": {"this_property": ["HSE06 single point with band energies (40 atoms, 18 k-points, bands at 8 k-points, spin-polarised): 1.7 min on 32 vCPUs (AMD EPYC)."]}}